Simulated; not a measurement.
{"formula": "Ba2ScGaS5", "space_group": "Cmc2_1", "property": "infrared spectrum", "method": {"name": "r²SCAN+rVV10, from the harmonic vibrations at Γ and the Born charges, with the response to a field in r²SCAN", "program": "dft", "known_error": "In our tests of r²SCAN on 200 measured infrared and Raman lines of 41 crystals, half of the frequencies were within 1.6% and nine in ten within 7%, soft ones worst, but no intensity was compared with a measurement."}, "notes": ["By symmetry, the optical modes are 9A2, seen in Raman spectra alone; and 17A1 + 8B1 + 17B2, seen in both Raman and infrared spectra.", "Only a few kinds of bond are examined in naming a mode's motion, so it may also stretch others.", "The lines are at their harmonic, transverse frequencies. Stability away from Γ wasn't calculated. Intensities are areas, averaged over directions and for a mole of the formula as it's written. A relative one has the largest as 100, and is null where symmetry forbids the line. Brackets give the direction of the field that is absorbed. Only the main shares of the kinetic energy are given.", "The remaining notes are on the crystal's structure and ground state.", "The gap in r²SCAN+rVV10 is typically 20 to 30% too narrow, by our tests."], "values": {"infrared_active_lines": 42, "strongest_line_cm-1": 229, "its_intensity_km_per_mol": 731, "total_intensity_km_per_mol": 3884, "highest_polar_longitudinal_frequency_cm-1": 397, "lines": [{"frequency_cm-1": 46, "symmetry": "A1 (∥ c)", "relative_intensity": 2, "raman_active": true, "kinetic_energy": "Ba 49%, S 32%"}, {"frequency_cm-1": 56, "symmetry": "A1 (∥ c)", "relative_intensity": 0, "raman_active": true, "kinetic_energy": "Ba 53%, S 22%, Ga 20%"}, {"frequency_cm-1": 57, "symmetry": "B2 (∥ b)", "relative_intensity": 0, "raman_active": true, "kinetic_energy": "Ba 80%"}, {"frequency_cm-1": 66, "symmetry": "A2", "relative_intensity": null, "raman_active": true, "kinetic_energy": "Ba 74%"}, {"frequency_cm-1": 73, "symmetry": "A2", "relative_intensity": null, "raman_active": true, "kinetic_energy": "Ga 32%, S 29%, Ba 25%"}, {"frequency_cm-1": 76, "symmetry": "A2", "relative_intensity": null, "raman_active": true, "kinetic_energy": "Ba 81%"}, {"frequency_cm-1": 76, "symmetry": "B2 (∥ b)", "relative_intensity": 3, "raman_active": true, "kinetic_energy": "S 45%, Ga 41%"}, {"frequency_cm-1": 84, "symmetry": "B1 (∥ a)", "relative_intensity": 1, "raman_active": true, "kinetic_energy": "Ba 48%, Ga 31%, S 17%"}, {"frequency_cm-1": 84, "symmetry": "A1 (∥ c)", "relative_intensity": 0, "raman_active": true, "kinetic_energy": "Ba 57%, Ga 27%"}, {"frequency_cm-1": 88, "symmetry": "B1 (∥ a)", "relative_intensity": 0, "raman_active": true, "kinetic_energy": "Ba 84%"}, {"frequency_cm-1": 89, "symmetry": "A1 (∥ c)", "relative_intensity": 6, "raman_active": true, "kinetic_energy": "Ba 53%, S 28%"}, {"frequency_cm-1": 91, "symmetry": "B2 (∥ b)", "relative_intensity": 0, "raman_active": true, "kinetic_energy": "Ba 85%"}, {"frequency_cm-1": 94, "symmetry": "B2 (∥ b)", "relative_intensity": 6, "raman_active": true, "kinetic_energy": "Ba 47%, Ga 27%, S 23%"}, {"frequency_cm-1": 110, "symmetry": "B2 (∥ b)", "relative_intensity": 2, "raman_active": true, "kinetic_energy": "Ba 65%, S 20%"}, {"frequency_cm-1": 112, "symmetry": "A1 (∥ c)", "relative_intensity": 2, "raman_active": true, "kinetic_energy": "Ba 67%, S 20%"}, {"frequency_cm-1": 115, "symmetry": "B1 (∥ a)", "relative_intensity": 0, "raman_active": true, "kinetic_energy": "Sc 45%, S 31%, Ga 19%"}, {"frequency_cm-1": 117, "symmetry": "A2", "relative_intensity": null, "raman_active": true, "kinetic_energy": "Sc 43%, Ga 27%, S 25%"}, {"frequency_cm-1": 134, "symmetry": "B2 (∥ b)", "relative_intensity": 4, "raman_active": true, "kinetic_energy": "S 41%, Sc 32%, Ga 19%"}, {"frequency_cm-1": 137, "symmetry": "A1 (∥ c)", "relative_intensity": 15, "raman_active": true, "kinetic_energy": "S 57%, Ba 21%, Sc 18%"}, {"frequency_cm-1": 151, "symmetry": "A1 (∥ c)", "relative_intensity": 0, "raman_active": true, "kinetic_energy": "S 39%, Ba 25%, Ga 19%"}, {"frequency_cm-1": 162, "symmetry": "B2 (∥ b)", "relative_intensity": 4, "raman_active": true, "kinetic_energy": "S 44%, Ba 30%, Sc 18%"}, {"frequency_cm-1": 175, "symmetry": "A2", "relative_intensity": null, "raman_active": true, "kinetic_energy": "S 87%"}, {"frequency_cm-1": 177, "symmetry": "B1 (∥ a)", "relative_intensity": 28, "raman_active": true, "kinetic_energy": "S 79%, Sc 19%"}, {"frequency_cm-1": 185, "symmetry": "B2 (∥ b)", "relative_intensity": 4, "raman_active": true, "kinetic_energy": "S 79%"}, {"frequency_cm-1": 188, "symmetry": "B1 (∥ a)", "relative_intensity": 14, "raman_active": true, "kinetic_energy": "S 95%"}, {"frequency_cm-1": 189, "symmetry": "A1 (∥ c)", "relative_intensity": 0, "raman_active": true, "kinetic_energy": "S 78%"}, {"frequency_cm-1": 190, "symmetry": "A2", "relative_intensity": null, "raman_active": true, "kinetic_energy": "S 90%"}, {"frequency_cm-1": 196, "symmetry": "A1 (∥ c)", "relative_intensity": 13, "raman_active": true, "kinetic_energy": "S 85%"}, {"frequency_cm-1": 197, "symmetry": "A2", "relative_intensity": null, "raman_active": true, "kinetic_energy": "S 88%"}, {"frequency_cm-1": 197, "symmetry": "B1 (∥ a)", "relative_intensity": 62, "raman_active": true, "kinetic_energy": "S 86%"}, {"frequency_cm-1": 201, "symmetry": "B2 (∥ b)", "relative_intensity": 0, "raman_active": true, "kinetic_energy": "S 88%"}, {"frequency_cm-1": 225, "symmetry": "A1 (∥ c)", "relative_intensity": 11, "raman_active": true, "kinetic_energy": "S 88%"}, {"frequency_cm-1": 228, "symmetry": "B2 (∥ b)", "relative_intensity": 16, "raman_active": true, "kinetic_energy": "S 85%"}, {"frequency_cm-1": 229, "symmetry": "B1 (∥ a)", "relative_intensity": 100, "raman_active": true, "kinetic_energy": "S 78%, Sc 20%"}, {"frequency_cm-1": 231, "symmetry": "A2", "relative_intensity": null, "raman_active": true, "kinetic_energy": "S 76%, Sc 22%"}, {"frequency_cm-1": 238, "symmetry": "B2 (∥ b)", "relative_intensity": 42, "raman_active": true, "kinetic_energy": "S 86%"}, {"frequency_cm-1": 252, "symmetry": "A1 (∥ c)", "relative_intensity": 22, "raman_active": true, "kinetic_energy": "S 73%, Sc 25%"}, {"frequency_cm-1": 266, "symmetry": "A1 (∥ c)", "relative_intensity": 7, "raman_active": true, "kinetic_energy": "S 80%, Sc 19%"}, {"frequency_cm-1": 274, "symmetry": "B2 (∥ b)", "relative_intensity": 15, "raman_active": true, "kinetic_energy": "S 74%"}, {"frequency_cm-1": 276, "symmetry": "B1 (∥ a)", "relative_intensity": 23, "raman_active": true, "kinetic_energy": "S 79%, Ga 21%", "motion": "stretches Ga–S"}, {"frequency_cm-1": 276, "symmetry": "A2", "relative_intensity": null, "raman_active": true, "kinetic_energy": "S 80%, Ga 20%", "motion": "stretches Ga–S"}, {"frequency_cm-1": 283, "symmetry": "A1 (∥ c)", "relative_intensity": 7, "raman_active": true, "kinetic_energy": "S 78%, Sc 17%"}, {"frequency_cm-1": 292, "symmetry": "B2 (∥ b)", "relative_intensity": 3, "raman_active": true, "kinetic_energy": "S 90%"}, {"frequency_cm-1": 303, "symmetry": "A1 (∥ c)", "relative_intensity": 29, "raman_active": true, "kinetic_energy": "S 72%, Sc 16%"}, {"frequency_cm-1": 308, "symmetry": "B2 (∥ b)", "relative_intensity": 0, "raman_active": true, "kinetic_energy": "S 89%", "motion": "stretches Ga–S"}, {"frequency_cm-1": 320, "symmetry": "A1 (∥ c)", "relative_intensity": 2, "raman_active": true, "kinetic_energy": "S 66%, Sc 25%", "motion": "stretches Ga–S"}, {"frequency_cm-1": 322, "symmetry": "A1 (∥ c)", "relative_intensity": 6, "raman_active": true, "kinetic_energy": "S 73%, Sc 16%"}, {"frequency_cm-1": 323, "symmetry": "B2 (∥ b)", "relative_intensity": 53, "raman_active": true, "kinetic_energy": "S 63%, Sc 36%"}, {"frequency_cm-1": 341, "symmetry": "B2 (∥ b)", "relative_intensity": 9, "raman_active": true, "kinetic_energy": "S 57%, Sc 32%"}, {"frequency_cm-1": 378, "symmetry": "A1 (∥ c)", "relative_intensity": 16, "raman_active": true, "kinetic_energy": "S 67%, Ga 31%", "motion": "stretches Ga–S"}, {"frequency_cm-1": 394, "symmetry": "B2 (∥ b)", "relative_intensity": 2, "raman_active": true, "kinetic_energy": "S 65%, Ga 32%", "motion": "stretches Ga–S"}]}, "structure": {"cell": {"a": 3.939, "b": 17.882, "c": 12.702}, "sites": [["Ba", "4a", 0, 0.1199, 0], ["Ba", "4a", 0, 0.1321, 0.3676], ["Sc", "4a", 0, 0.2083, 0.662], ["Ga", "4a", 0, 0.4392, 0.2514], ["S", "4a", 0, 0.0513, 0.6503], ["S", "4a", 0, 0.2945, 0.0319], ["S", "4a", 0, 0.3141, 0.304], ["S", "4a", 0, 0.3449, 0.6809], ["S", "4a", 0, 0.5002, 0.4036]], "relaxed_in": "r²SCAN+rVV10", "starting_structure": "a calculated one from the Alexandria database"}, "ground_state": {"method": "r²SCAN+rVV10", "program": "dft", "energy_above_hull_meV_per_atom": 17, "magnetic_order": "none"}, "notes_on_the_results": {"notes": ["The Born charges, as means over directions and each element's atoms, are 2.74 for Ba, 3.40 for Sc, 2.50 for Ga and −2.28 for S. A line's dipole needn't follow from the mean Born charges, since their principal values run from 2.22 to 3.36 for Ba, from 2.40 to 4.47 for Sc, from 1.78 to 3.06 for Ga and from −3.38 to −1.38 for S."]}, "run_times": {"this_property": ["r²SCAN+rVV10 finite-difference Γ-point phonons with their ground state (18 atoms, 40 k-points): 3.0 min on 16 vCPUs (AMD EPYC).", "r²SCAN DFPT permittivity and Born charges with their ground state (18 atoms, 40 k-points, further k-points of its own for the field's response): 28 s on 16 vCPUs (AMD EPYC).", "Together these used 55 vCPU-minutes."]}}